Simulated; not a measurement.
{"formula": "K2Zr(BO3)2", "space_group": "R-3m", "property": "point defect", "of": {"defect": "N on O's site"}, "method": {"name": "DD-RSH-CAM supercell at one k-point, with the atoms held where r²SCAN left them after a search in PBEsol, and corrected for its size, with a higher spin's energy counted from its closed shell's by a second code", "program": "VASP 6.6.1, with our DFT code for the band gap and the permittivities, our DFT code for the energy of a higher spin against its closed shell, and pydefect 0.10.1 for the correction", "known_error": "Four deep acceptors' levels were 0.4 to 1.2 eV deeper than measured. None of those checks against measurement had a state whose energy was counted from its closed shell's by a second code, as one is here."}, "notes": ["Charges from +1 to −1 were calculated, in a supercell of 66 atoms whose images lie 10.0 Å apart. There, at one mean-value k-point, away from Γ, VASP relaxed eight defect structures with PBEsol, and then, with r²SCAN, the best at each charge that the defect held. A relaxation stops, often at its first step in the second functional, once it is predicted to gain under 4 meV more in the first or 8 meV in the second, and that gain is counted. One that runs out of steps may have up to 50 meV left. The size correction (after Kumagai and Oba) uses a static permittivity of 7.7 to 9.7 by axis.", "VASP then ran DD-RSH-CAM on three of the defect's structures and on the perfect cell, with the atoms held. Those are the states that were stable in r²SCAN or might become so, and the hybrid hasn't tested any other charge. The valence-band top is the perfect cell's highest level, moved by r²SCAN's step from its k-point to the true top, and the gap of 7.6 eV is DD-RSH-CAM's by our DFT code. DD-RSH-CAM's share of exact exchange falls from 100% at short range to 33% at long range, which is the inverse of the crystal's electronic permittivity, and is half way between at 0.3 Å. Where a band edge is made of d levels whose shell isn't full, DD-RSH-CAM's gap can be far too wide: by 1 to 3 eV in the monoxides from MnO to NiO (Liu et al., 2020, J. Phys.: Condens. Matter 32, 015502). In our tests it is 0.7 eV too wide in TiO₂, whose shell is empty, and in LiCoO₂, whose cobalt has no moment, it is 6.5 eV where HSE06 gives 4.2.", "The remaining notes are on the crystal's structure and ground state.", "The gap in r²SCAN is typically 20 to 30% too narrow, by our tests."], "caution": "Some of these results are doubtful; see the notes after them.", "values": {"host_band_gap_eV": 7.6, "stable_charges": [1, 0, -1], "transition_levels": [{"charges": "+1/0", "above_valence_band_eV": null, "below_conduction_band_eV": null}, {"charges": "0/-1", "above_valence_band_eV": 4.1, "below_conduction_band_eV": 3.5}]}, "structure": {"cell": {"a": 5.297, "c": 17.456}, "sites": [["K", "6c", 0, 0, 0.21], ["Zr", "3a", 0, 0, 0], ["B", "6c", 0, 0, 0.404], ["O", "18h", 0.15, 0.85, 0.5955]], "relaxed_in": "r²SCAN", "starting_structure": "a measured one from the Crystallography Open Database"}, "ground_state": {"method": "r²SCAN", "program": "our DFT code", "energy_above_hull_meV_per_atom": 0, "magnetic_order": "none"}, "notes_on_the_results": {"notes": ["As the Fermi level rises through the gap, the defect's charge goes from +1 to 0, then −1. (0/−1) lies 4.10 eV above the valence-band top and 3.50 eV below the conduction-band bottom.", "At a charge of −1, it has 1 B at 1.40 Å and 1 Zr at 1.97 Å, where O had 1 B at 1.38 Å and 1 Zr at 2.09 Å. At a charge of 0, with one unpaired electron and 78% of the atoms' spin on one N, it has 1 B at 1.42 Å and 1 Zr at 2.17 Å, where O had 1 B at 1.38 Å and 1 Zr at 2.09 Å. At a charge of +1, with two unpaired electrons and 79% of the atoms' spin on one N, it has 1 B at 1.49 Å and 1 Zr at 2.28 Å, where O had 1 B at 1.38 Å and 1 Zr at 2.09 Å.", "Where a closed shell's last filled and first empty orbitals lay close in energy and were at least partly localised, our DFT code relaxed it in r²SCAN both without spin and as a triplet. For the charge of +1, where they lay 0.26 eV apart, the triplet was then relaxed in VASP too, and there it lies 0.53 eV lower than the closed shell, and so takes its place. Our DFT code then ran DD-RSH-CAM on both spins, each held at its own structure in r²SCAN. The higher spin's energy is VASP's for the closed shell plus our DFT code's difference, and its atoms' spins are our DFT code's, by Hirshfeld's partition. In DD-RSH-CAM the triplet at +1 is 1.71 eV lower than the closed shell, and takes its place. No state with opposed spins and no net moment was sought.", "At a charge of +1, DD-RSH-CAM leaves a force of 1.0 eV/Å, net of any in the perfect cell, on an atom, so that state might gain up to some tenths of an eV by relaxing.", "Each charge's spin was chosen at a k-point that splits degenerate levels, and in PBEsol unless another came close there or a triplet was run as above, so a higher one may be the true one. Only the nearest neighbours are listed, so longer bonds may be left out.", "With two or more holes, this defect may have a lower structure than the search found, since the atoms around it can then bond or move in more ways than were tried. So the values that this is likeliest to change aren't given, and the others are for the structures that were found."]}, "run_times": {"this_property": ["Our DFT code, r²SCAN DFPT permittivity and Born charges with their ground state (11 atoms, 108 k-points, further k-points of its own for the field's response): 9 s on 16 vCPUs (AMD EPYC).", "Our DFT code, RPA@r²SCAN dielectric matrix at one q-point with its ground state (11 atoms, 4 k-points, 1,269 empty bands, 150 eV screening cutoff): 6 s on 16 vCPUs (AMD EPYC).", "Our DFT code, DD-RSH-CAM single point (11 atoms, 50 k-points): 17 s on 16 vCPUs (Intel Xeon).", "Our DFT code, DD-RSH-CAM's screened stand-in single point with band energies (11 atoms, 50 k-points, bands at 1 k-point): 13 s on 16 vCPUs (AMD EPYC).", "Our DFT code, r²SCAN single point (11 atoms, 108 k-points): 6 s on 4 vCPUs (Intel Xeon).", "Our DFT code, HSE06 single point with band energies (11 atoms, 50 k-points, bands at 1 k-point): 9 s on 16 vCPUs (AMD EPYC).", "Our DFT code, r²SCAN single point with band energies (11 atoms, 196 k-points, bands at 4 k-points): 6 s on 4 vCPUs (Intel Xeon).", "Our DFT code, r²SCAN DFPT Γ-point phonons, permittivity and Born charges with their ground state (11 atoms, 108 k-points, further k-points of its own for the field's response): 14 s on 16 vCPUs (Intel Xeon).", "pydefect, finite-size charge corrections, 13 runs: 1 to 4 s each on 4 vCPUs, summing to 32 s.", "Our DFT code, r²SCAN relaxation of a supercell's atoms, to compare its spins, 2 runs (66 atoms, 1 k-point): 80 s (2 steps) and 8.1 min (spin-polarised, 6 steps) on 4 vCPUs (Intel Xeon).", "Our DFT code, DD-RSH-CAM single point of a supercell, to compare its spins, 2 runs (66 atoms, 1 k-point): 5.0 min and 5.6 min (spin-polarised) on 4 vCPUs (Intel Xeon).", "Its runs, timed or not, include those on the perfect crystal, and the semilocal search for the defect's structures."]}}